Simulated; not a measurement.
{"series": "A molecule breaks one of a surface atom's bonds (the etchant: Cl₂; the proton's relay: none; the atom's end groups: F₂; the atom's bonds to the solid: 2; the earlier steps: 1 × HF; the kind of bond: one to the solid)", "what_changes": "the surface and its site", "about": "These values are gathered from the members' own records, and the series may have further members that aren't given here. A pair of members is compared in the methods that have both. The methods disagree on it if two put it in opposite orders, each by more than any stated margin, and it's otherwise too close to tell if one is within that margin. Signs are counted likewise. A percentage is null where the mean size is within the margin. Agreement between methods doesn't show that they're right.", "quantities": [{"quantity": "the barrier from the lowest earlier minimum on the surface to the saddle, in eV", "methods_and_checks": [{"for": ["amorphous SiO₂ with 4.1 F per nm²; site 1; (*O)₂SiF₂; bond to *O (a back bond)"], "about": "Plane-wave PAW DFT on slabs in the DFT code, with no zero-point terms. A learned potential proposed the structures, r²SCAN+rVV10 converged them, and any other method is a single point on those. Where 17 saddles from the same search were set against experiments, mostly for small molecules on silicon and metals, r²SCAN+rVV10's energy from the gas was off by 0.38 eV on average (70% of their mean size), and too low in 16. Against seven measured activation energies of eliminations from silanes, halodisilanes and germanes in the gas, r²SCAN+rVV10 with zero-point terms was off by 0.18 eV on average (8%), and missed our mark on the changes between like reactions (0.28 eV off, or about 100% of their mean size). On those molecules ωB97M-V (7%) and CCSD(T) (5%) met our marks. The highest step of one atom's removal didn't predict the measured activation energies of eight whole etches of Si and SiO₂, and missed our mark. Three of those, all by halogens or their atoms, had a stage for which no path to a stable product was found, and the other five were off by 0.8 eV on average (about 80%). RPBE has no dispersion term, so can put a state that dispersion binds, as it does a large adsorbed molecule, far too high. The methods' agreement is therefore also counted without it. A value “on a cluster” is a hybrid's on the slab, corrected to the named method on a cluster that is cut from it, and so isn't independent of that hybrid's."}, {"for": ["β-Si₃N₄(0001) with 6.0 NH₂ and 6.0 NH per nm²; site 1; (*N)₂SiF₂; bond to *N (a back bond)"], "about": "Plane-wave PAW DFT on slabs in the DFT code, with no zero-point terms. A learned potential proposed the structures, r²SCAN+rVV10 converged them, and any other method is a single point on those. Where 17 saddles from the same search were set against experiments, mostly for small molecules on silicon and metals, r²SCAN+rVV10's energy from the gas was off by 0.38 eV on average (70% of their mean size), and too low in 16. Against seven measured activation energies of eliminations from silanes, halodisilanes and germanes in the gas, r²SCAN+rVV10 with zero-point terms was off by 0.18 eV on average (8%), and missed our mark on the changes between like reactions (0.28 eV off, or about 100% of their mean size). On those molecules ωB97M-V (7%) and CCSD(T) (5%) met our marks. The highest step of one atom's removal didn't predict the measured activation energies of eight whole etches of Si and SiO₂, and missed our mark. Three of those, all by halogens or their atoms, had a stage for which no path to a stable product was found, and the other five were off by 0.8 eV on average (about 80%). RPBE has no dispersion term, so can put a state that dispersion binds, as it does a large adsorbed molecule, far too high. The methods' agreement is therefore also counted without it."}], "members": [{"member": "amorphous SiO₂ with 4.1 F per nm²; site 1; (*O)₂SiF₂; bond to *O (a back bond)", "note": "Its own record lists a doubt.", "r²SCAN+rVV10": 3.15, "CCSD(T) on a cluster": 3.78, "HSE06-D3(BJ)": 3.6, "rev-vdW-DF2": 3.01, "RPBE": 3.56, "ωB97M-V": 3.61}, {"member": "β-Si₃N₄(0001) with 6.0 NH₂ and 6.0 NH per nm²; site 1; (*N)₂SiF₂; bond to *N (a back bond)", "note": "Its own record lists a doubt.", "r²SCAN+rVV10": 1.46, "HSE06-D3(BJ)": 1.5, "rev-vdW-DF2": 1.46, "RPBE": 1.89, "ωB97M-V": 1.34}], "agreement": {"margin": 0.03, "all methods but CCSD(T) on a cluster and RPBE": {"on_each_member's_sign": {"agree": 2, "disagree": 0}, "on_each_pair's_order": {"agree": 1, "disagree": 0}}, "all methods": {"on_each_member's_sign": {"agree": 2, "disagree": 0}, "on_each_pair's_order": {"agree": 1, "disagree": 0}}, "HSE06-D3(BJ) against r²SCAN+rVV10": {"on_each_member's_sign": {"agree": 2, "disagree": 0}, "on_each_pair's_order": {"agree": 1, "disagree": 0}, "mean_difference": 0.245, "mean_absolute_difference_as_percent_of_the_mean_size": 10.6, "mean_absolute_difference_in_changes_between_members_as_percent_of_their_mean_size": 24.3}, "rev-vdW-DF2 against r²SCAN+rVV10": {"on_each_member's_sign": {"agree": 2, "disagree": 0}, "on_each_pair's_order": {"agree": 1, "disagree": 0}, "mean_difference": -0.07, "mean_absolute_difference_as_percent_of_the_mean_size": 3.0, "mean_absolute_difference_in_changes_between_members_as_percent_of_their_mean_size": 8.3}, "ωB97M-V against r²SCAN+rVV10": {"on_each_member's_sign": {"agree": 2, "disagree": 0}, "on_each_pair's_order": {"agree": 1, "disagree": 0}, "mean_difference": 0.17, "mean_absolute_difference_as_percent_of_the_mean_size": 12.6, "mean_absolute_difference_in_changes_between_members_as_percent_of_their_mean_size": 34.3}, "RPBE against r²SCAN+rVV10": {"on_each_member's_sign": {"agree": 2, "disagree": 0}, "on_each_pair's_order": {"agree": 1, "disagree": 0}, "mean_difference": 0.42, "mean_absolute_difference_as_percent_of_the_mean_size": 18.2, "mean_absolute_difference_in_changes_between_members_as_percent_of_their_mean_size": 1.2}}}, {"quantity": "the largest rise on the whole way from the reactants to the products, any desorption included, in eV", "methods_and_checks": [{"for": ["amorphous SiO₂ with 4.1 F per nm²; site 1; (*O)₂SiF₂; bond to *O (a back bond)"], "about": "Plane-wave PAW DFT on slabs in the DFT code, with no zero-point terms. A learned potential proposed the structures, r²SCAN+rVV10 converged them, and any other method is a single point on those. Where 17 saddles from the same search were set against experiments, mostly for small molecules on silicon and metals, r²SCAN+rVV10's energy from the gas was off by 0.38 eV on average (70% of their mean size), and too low in 16. Against seven measured activation energies of eliminations from silanes, halodisilanes and germanes in the gas, r²SCAN+rVV10 with zero-point terms was off by 0.18 eV on average (8%), and missed our mark on the changes between like reactions (0.28 eV off, or about 100% of their mean size). On those molecules ωB97M-V (7%) and CCSD(T) (5%) met our marks. The highest step of one atom's removal didn't predict the measured activation energies of eight whole etches of Si and SiO₂, and missed our mark. Three of those, all by halogens or their atoms, had a stage for which no path to a stable product was found, and the other five were off by 0.8 eV on average (about 80%). RPBE has no dispersion term, so can put a state that dispersion binds, as it does a large adsorbed molecule, far too high. The methods' agreement is therefore also counted without it. A value “on a cluster” is a hybrid's on the slab, corrected to the named method on a cluster that is cut from it, and so isn't independent of that hybrid's."}, {"for": ["β-Si₃N₄(0001) with 6.0 NH₂ and 6.0 NH per nm²; site 1; (*N)₂SiF₂; bond to *N (a back bond)"], "about": "Plane-wave PAW DFT on slabs in the DFT code, with no zero-point terms. A learned potential proposed the structures, r²SCAN+rVV10 converged them, and any other method is a single point on those. Where 17 saddles from the same search were set against experiments, mostly for small molecules on silicon and metals, r²SCAN+rVV10's energy from the gas was off by 0.38 eV on average (70% of their mean size), and too low in 16. Against seven measured activation energies of eliminations from silanes, halodisilanes and germanes in the gas, r²SCAN+rVV10 with zero-point terms was off by 0.18 eV on average (8%), and missed our mark on the changes between like reactions (0.28 eV off, or about 100% of their mean size). On those molecules ωB97M-V (7%) and CCSD(T) (5%) met our marks. The highest step of one atom's removal didn't predict the measured activation energies of eight whole etches of Si and SiO₂, and missed our mark. Three of those, all by halogens or their atoms, had a stage for which no path to a stable product was found, and the other five were off by 0.8 eV on average (about 80%). RPBE has no dispersion term, so can put a state that dispersion binds, as it does a large adsorbed molecule, far too high. The methods' agreement is therefore also counted without it."}], "members": [{"member": "amorphous SiO₂ with 4.1 F per nm²; site 1; (*O)₂SiF₂; bond to *O (a back bond)", "note": "Its own record lists a doubt.", "r²SCAN+rVV10": 3.15, "CCSD(T) on a cluster": 3.78, "HSE06-D3(BJ)": 3.6, "rev-vdW-DF2": 3.01, "RPBE": 3.82, "ωB97M-V": 3.61}, {"member": "β-Si₃N₄(0001) with 6.0 NH₂ and 6.0 NH per nm²; site 1; (*N)₂SiF₂; bond to *N (a back bond)", "note": "Its own record lists a doubt.", "r²SCAN+rVV10": 1.46, "HSE06-D3(BJ)": 1.5, "rev-vdW-DF2": 1.46, "RPBE": 2.02, "ωB97M-V": 1.34}], "agreement": {"margin": 0.03, "all methods but CCSD(T) on a cluster and RPBE": {"on_each_member's_sign": {"agree": 2, "disagree": 0}, "on_each_pair's_order": {"agree": 1, "disagree": 0}}, "all methods": {"on_each_member's_sign": {"agree": 2, "disagree": 0}, "on_each_pair's_order": {"agree": 1, "disagree": 0}}, "HSE06-D3(BJ) against r²SCAN+rVV10": {"on_each_member's_sign": {"agree": 2, "disagree": 0}, "on_each_pair's_order": {"agree": 1, "disagree": 0}, "mean_difference": 0.245, "mean_absolute_difference_as_percent_of_the_mean_size": 10.6, "mean_absolute_difference_in_changes_between_members_as_percent_of_their_mean_size": 24.3}, "rev-vdW-DF2 against r²SCAN+rVV10": {"on_each_member's_sign": {"agree": 2, "disagree": 0}, "on_each_pair's_order": {"agree": 1, "disagree": 0}, "mean_difference": -0.07, "mean_absolute_difference_as_percent_of_the_mean_size": 3.0, "mean_absolute_difference_in_changes_between_members_as_percent_of_their_mean_size": 8.3}, "ωB97M-V against r²SCAN+rVV10": {"on_each_member's_sign": {"agree": 2, "disagree": 0}, "on_each_pair's_order": {"agree": 1, "disagree": 0}, "mean_difference": 0.17, "mean_absolute_difference_as_percent_of_the_mean_size": 12.6, "mean_absolute_difference_in_changes_between_members_as_percent_of_their_mean_size": 34.3}, "RPBE against r²SCAN+rVV10": {"on_each_member's_sign": {"agree": 2, "disagree": 0}, "on_each_pair's_order": {"agree": 1, "disagree": 0}, "mean_difference": 0.615, "mean_absolute_difference_as_percent_of_the_mean_size": 26.7, "mean_absolute_difference_in_changes_between_members_as_percent_of_their_mean_size": 6.5}}}, {"quantity": "the saddle's energy from the gas, in eV", "methods_and_checks": [{"for": ["amorphous SiO₂ with 4.1 F per nm²; site 1; (*O)₂SiF₂; bond to *O (a back bond)"], "about": "Plane-wave PAW DFT on slabs in the DFT code, with no zero-point terms. A learned potential proposed the structures, r²SCAN+rVV10 converged them, and any other method is a single point on those. Where 17 saddles from the same search were set against experiments, mostly for small molecules on silicon and metals, r²SCAN+rVV10's energy from the gas was off by 0.38 eV on average (70% of their mean size), and too low in 16. Against seven measured activation energies of eliminations from silanes, halodisilanes and germanes in the gas, r²SCAN+rVV10 with zero-point terms was off by 0.18 eV on average (8%), and missed our mark on the changes between like reactions (0.28 eV off, or about 100% of their mean size). On those molecules ωB97M-V (7%) and CCSD(T) (5%) met our marks. The highest step of one atom's removal didn't predict the measured activation energies of eight whole etches of Si and SiO₂, and missed our mark. Three of those, all by halogens or their atoms, had a stage for which no path to a stable product was found, and the other five were off by 0.8 eV on average (about 80%). RPBE has no dispersion term, so can put a state that dispersion binds, as it does a large adsorbed molecule, far too high. The methods' agreement is therefore also counted without it. A value “on a cluster” is a hybrid's on the slab, corrected to the named method on a cluster that is cut from it, and so isn't independent of that hybrid's."}, {"for": ["β-Si₃N₄(0001) with 6.0 NH₂ and 6.0 NH per nm²; site 1; (*N)₂SiF₂; bond to *N (a back bond)"], "about": "Plane-wave PAW DFT on slabs in the DFT code, with no zero-point terms. A learned potential proposed the structures, r²SCAN+rVV10 converged them, and any other method is a single point on those. Where 17 saddles from the same search were set against experiments, mostly for small molecules on silicon and metals, r²SCAN+rVV10's energy from the gas was off by 0.38 eV on average (70% of their mean size), and too low in 16. Against seven measured activation energies of eliminations from silanes, halodisilanes and germanes in the gas, r²SCAN+rVV10 with zero-point terms was off by 0.18 eV on average (8%), and missed our mark on the changes between like reactions (0.28 eV off, or about 100% of their mean size). On those molecules ωB97M-V (7%) and CCSD(T) (5%) met our marks. The highest step of one atom's removal didn't predict the measured activation energies of eight whole etches of Si and SiO₂, and missed our mark. Three of those, all by halogens or their atoms, had a stage for which no path to a stable product was found, and the other five were off by 0.8 eV on average (about 80%). RPBE has no dispersion term, so can put a state that dispersion binds, as it does a large adsorbed molecule, far too high. The methods' agreement is therefore also counted without it."}], "members": [{"member": "amorphous SiO₂ with 4.1 F per nm²; site 1; (*O)₂SiF₂; bond to *O (a back bond)", "note": "Its own record lists a doubt.", "r²SCAN+rVV10": 2.84, "CCSD(T) on a cluster": 3.49, "HSE06-D3(BJ)": 3.29, "rev-vdW-DF2": 2.76, "RPBE": 3.82, "ωB97M-V": 3.31}, {"member": "β-Si₃N₄(0001) with 6.0 NH₂ and 6.0 NH per nm²; site 1; (*N)₂SiF₂; bond to *N (a back bond)", "note": "Its own record lists a doubt.", "r²SCAN+rVV10": 0.86, "HSE06-D3(BJ)": 1.08, "rev-vdW-DF2": 0.87, "RPBE": 1.96, "ωB97M-V": 1.15}], "agreement": {"margin": 0.03, "all methods but CCSD(T) on a cluster and RPBE": {"on_each_member's_sign": {"agree": 2, "disagree": 0}, "on_each_pair's_order": {"agree": 1, "disagree": 0}}, "all methods": {"on_each_member's_sign": {"agree": 2, "disagree": 0}, "on_each_pair's_order": {"agree": 1, "disagree": 0}}, "HSE06-D3(BJ) against r²SCAN+rVV10": {"on_each_member's_sign": {"agree": 2, "disagree": 0}, "on_each_pair's_order": {"agree": 1, "disagree": 0}, "mean_difference": 0.335, "mean_absolute_difference_as_percent_of_the_mean_size": 18.1, "mean_absolute_difference_in_changes_between_members_as_percent_of_their_mean_size": 11.6}, "rev-vdW-DF2 against r²SCAN+rVV10": {"on_each_member's_sign": {"agree": 2, "disagree": 0}, "on_each_pair's_order": {"agree": 1, "disagree": 0}, "mean_difference": -0.035, "mean_absolute_difference_as_percent_of_the_mean_size": 2.4, "mean_absolute_difference_in_changes_between_members_as_percent_of_their_mean_size": 4.5}, "ωB97M-V against r²SCAN+rVV10": {"on_each_member's_sign": {"agree": 2, "disagree": 0}, "on_each_pair's_order": {"agree": 1, "disagree": 0}, "mean_difference": 0.38, "mean_absolute_difference_as_percent_of_the_mean_size": 20.5, "mean_absolute_difference_in_changes_between_members_as_percent_of_their_mean_size": 9.1}, "RPBE against r²SCAN+rVV10": {"on_each_member's_sign": {"agree": 2, "disagree": 0}, "on_each_pair's_order": {"agree": 1, "disagree": 0}, "mean_difference": 1.04, "mean_absolute_difference_as_percent_of_the_mean_size": 56.2, "mean_absolute_difference_in_changes_between_members_as_percent_of_their_mean_size": 6.1}}}, {"quantity": "the adsorption energy, in eV", "methods_and_checks": [{"for": ["amorphous SiO₂ with 4.1 F per nm²; site 1; (*O)₂SiF₂; bond to *O (a back bond)"], "about": "Plane-wave PAW DFT on slabs in the DFT code, with no zero-point terms. A learned potential proposed the structures, r²SCAN+rVV10 converged them, and any other method is a single point on those. Where 17 saddles from the same search were set against experiments, mostly for small molecules on silicon and metals, r²SCAN+rVV10's energy from the gas was off by 0.38 eV on average (70% of their mean size), and too low in 16. Against seven measured activation energies of eliminations from silanes, halodisilanes and germanes in the gas, r²SCAN+rVV10 with zero-point terms was off by 0.18 eV on average (8%), and missed our mark on the changes between like reactions (0.28 eV off, or about 100% of their mean size). On those molecules ωB97M-V (7%) and CCSD(T) (5%) met our marks. The highest step of one atom's removal didn't predict the measured activation energies of eight whole etches of Si and SiO₂, and missed our mark. Three of those, all by halogens or their atoms, had a stage for which no path to a stable product was found, and the other five were off by 0.8 eV on average (about 80%). RPBE has no dispersion term, so can put a state that dispersion binds, as it does a large adsorbed molecule, far too high. The methods' agreement is therefore also counted without it. A value “on a cluster” is a hybrid's on the slab, corrected to the named method on a cluster that is cut from it, and so isn't independent of that hybrid's."}, {"for": ["β-Si₃N₄(0001) with 6.0 NH₂ and 6.0 NH per nm²; site 1; (*N)₂SiF₂; bond to *N (a back bond)"], "about": "Plane-wave PAW DFT on slabs in the DFT code, with no zero-point terms. A learned potential proposed the structures, r²SCAN+rVV10 converged them, and any other method is a single point on those. Where 17 saddles from the same search were set against experiments, mostly for small molecules on silicon and metals, r²SCAN+rVV10's energy from the gas was off by 0.38 eV on average (70% of their mean size), and too low in 16. Against seven measured activation energies of eliminations from silanes, halodisilanes and germanes in the gas, r²SCAN+rVV10 with zero-point terms was off by 0.18 eV on average (8%), and missed our mark on the changes between like reactions (0.28 eV off, or about 100% of their mean size). On those molecules ωB97M-V (7%) and CCSD(T) (5%) met our marks. The highest step of one atom's removal didn't predict the measured activation energies of eight whole etches of Si and SiO₂, and missed our mark. Three of those, all by halogens or their atoms, had a stage for which no path to a stable product was found, and the other five were off by 0.8 eV on average (about 80%). RPBE has no dispersion term, so can put a state that dispersion binds, as it does a large adsorbed molecule, far too high. The methods' agreement is therefore also counted without it."}], "members": [{"member": "amorphous SiO₂ with 4.1 F per nm²; site 1; (*O)₂SiF₂; bond to *O (a back bond)", "note": "Its own record lists a doubt.", "r²SCAN+rVV10": -0.32, "CCSD(T) on a cluster": -0.29, "HSE06-D3(BJ)": -0.31, "rev-vdW-DF2": -0.24, "RPBE": 0.25, "ωB97M-V": -0.3}, {"member": "β-Si₃N₄(0001) with 6.0 NH₂ and 6.0 NH per nm²; site 1; (*N)₂SiF₂; bond to *N (a back bond)", "note": "Its own record lists a doubt.", "r²SCAN+rVV10": -0.6, "HSE06-D3(BJ)": -0.42, "rev-vdW-DF2": -0.59, "RPBE": 0.07, "ωB97M-V": -0.2}], "agreement": {"margin": 0.03, "all methods but CCSD(T) on a cluster and RPBE": {"on_each_member's_sign": {"agree": 2, "disagree": 0}, "on_each_pair's_order": {"agree": 0, "disagree": 1}}, "all methods": {"on_each_member's_sign": {"agree": 0, "disagree": 2}, "on_each_pair's_order": {"agree": 0, "disagree": 1}}, "HSE06-D3(BJ) against r²SCAN+rVV10": {"on_each_member's_sign": {"agree": 2, "disagree": 0}, "on_each_pair's_order": {"agree": 1, "disagree": 0}, "mean_difference": 0.095, "mean_absolute_difference_as_percent_of_the_mean_size": 20.7, "mean_absolute_difference_in_changes_between_members_as_percent_of_their_mean_size": 60.7}, "rev-vdW-DF2 against r²SCAN+rVV10": {"on_each_member's_sign": {"agree": 2, "disagree": 0}, "on_each_pair's_order": {"agree": 1, "disagree": 0}, "mean_difference": 0.045, "mean_absolute_difference_as_percent_of_the_mean_size": 9.8, "mean_absolute_difference_in_changes_between_members_as_percent_of_their_mean_size": 25.0}, "ωB97M-V against r²SCAN+rVV10": {"on_each_member's_sign": {"agree": 2, "disagree": 0}, "on_each_pair's_order": {"agree": 0, "disagree": 1}, "mean_difference": 0.21, "mean_absolute_difference_as_percent_of_the_mean_size": 45.7, "mean_absolute_difference_in_changes_between_members_as_percent_of_their_mean_size": 135.7}, "RPBE against r²SCAN+rVV10": {"on_each_member's_sign": {"agree": 0, "disagree": 2}, "on_each_pair's_order": {"agree": 1, "disagree": 0}, "mean_difference": 0.62, "mean_absolute_difference_as_percent_of_the_mean_size": 134.8, "mean_absolute_difference_in_changes_between_members_as_percent_of_their_mean_size": 35.7}}}, {"quantity": "the reaction energy, in eV", "methods_and_checks": [{"for": ["amorphous SiO₂ with 4.1 F per nm²; site 1; (*O)₂SiF₂; bond to *O (a back bond)"], "about": "Plane-wave PAW DFT on slabs in the DFT code, with no zero-point terms. A learned potential proposed the structures, r²SCAN+rVV10 converged them, and any other method is a single point on those. Where 17 saddles from the same search were set against experiments, mostly for small molecules on silicon and metals, r²SCAN+rVV10's energy from the gas was off by 0.38 eV on average (70% of their mean size), and too low in 16. Against seven measured activation energies of eliminations from silanes, halodisilanes and germanes in the gas, r²SCAN+rVV10 with zero-point terms was off by 0.18 eV on average (8%), and missed our mark on the changes between like reactions (0.28 eV off, or about 100% of their mean size). On those molecules ωB97M-V (7%) and CCSD(T) (5%) met our marks. The highest step of one atom's removal didn't predict the measured activation energies of eight whole etches of Si and SiO₂, and missed our mark. Three of those, all by halogens or their atoms, had a stage for which no path to a stable product was found, and the other five were off by 0.8 eV on average (about 80%). RPBE has no dispersion term, so can put a state that dispersion binds, as it does a large adsorbed molecule, far too high. The methods' agreement is therefore also counted without it. A value “on a cluster” is a hybrid's on the slab, corrected to the named method on a cluster that is cut from it, and so isn't independent of that hybrid's."}, {"for": ["β-Si₃N₄(0001) with 6.0 NH₂ and 6.0 NH per nm²; site 1; (*N)₂SiF₂; bond to *N (a back bond)"], "about": "Plane-wave PAW DFT on slabs in the DFT code, with no zero-point terms. A learned potential proposed the structures, r²SCAN+rVV10 converged them, and any other method is a single point on those. Where 17 saddles from the same search were set against experiments, mostly for small molecules on silicon and metals, r²SCAN+rVV10's energy from the gas was off by 0.38 eV on average (70% of their mean size), and too low in 16. Against seven measured activation energies of eliminations from silanes, halodisilanes and germanes in the gas, r²SCAN+rVV10 with zero-point terms was off by 0.18 eV on average (8%), and missed our mark on the changes between like reactions (0.28 eV off, or about 100% of their mean size). On those molecules ωB97M-V (7%) and CCSD(T) (5%) met our marks. The highest step of one atom's removal didn't predict the measured activation energies of eight whole etches of Si and SiO₂, and missed our mark. Three of those, all by halogens or their atoms, had a stage for which no path to a stable product was found, and the other five were off by 0.8 eV on average (about 80%). RPBE has no dispersion term, so can put a state that dispersion binds, as it does a large adsorbed molecule, far too high. The methods' agreement is therefore also counted without it."}], "members": [{"member": "amorphous SiO₂ with 4.1 F per nm²; site 1; (*O)₂SiF₂; bond to *O (a back bond)", "note": "Its own record lists a doubt. It's to the lowest product found, which is at another bond or site than the path. The path's own is +1.22 eV in r²SCAN+rVV10.", "r²SCAN+rVV10": 0.95, "CCSD(T) on a cluster": 1.05, "HSE06-D3(BJ)": 1.06, "rev-vdW-DF2": 0.99, "RPBE": 1.42, "ωB97M-V": 0.98}, {"member": "β-Si₃N₄(0001) with 6.0 NH₂ and 6.0 NH per nm²; site 1; (*N)₂SiF₂; bond to *N (a back bond)", "note": "Its own record lists a doubt.", "r²SCAN+rVV10": 0.61, "HSE06-D3(BJ)": 0.7, "rev-vdW-DF2": 0.78, "RPBE": 2.02, "ωB97M-V": 0.64}], "agreement": {"margin": 0.03, "all methods but CCSD(T) on a cluster and RPBE": {"on_each_member's_sign": {"agree": 2, "disagree": 0}, "on_each_pair's_order": {"agree": 1, "disagree": 0}}, "all methods": {"on_each_member's_sign": {"agree": 2, "disagree": 0}, "on_each_pair's_order": {"agree": 0, "disagree": 1}}, "HSE06-D3(BJ) against r²SCAN+rVV10": {"on_each_member's_sign": {"agree": 2, "disagree": 0}, "on_each_pair's_order": {"agree": 1, "disagree": 0}, "mean_difference": 0.1, "mean_absolute_difference_as_percent_of_the_mean_size": 12.8, "mean_absolute_difference_in_changes_between_members_as_percent_of_their_mean_size": 5.9}, "rev-vdW-DF2 against r²SCAN+rVV10": {"on_each_member's_sign": {"agree": 2, "disagree": 0}, "on_each_pair's_order": {"agree": 1, "disagree": 0}, "mean_difference": 0.105, "mean_absolute_difference_as_percent_of_the_mean_size": 13.5, "mean_absolute_difference_in_changes_between_members_as_percent_of_their_mean_size": 38.2}, "ωB97M-V against r²SCAN+rVV10": {"on_each_member's_sign": {"agree": 2, "disagree": 0}, "on_each_pair's_order": {"agree": 1, "disagree": 0}, "mean_difference": 0.03, "mean_absolute_difference_as_percent_of_the_mean_size": 3.8, "mean_absolute_difference_in_changes_between_members_as_percent_of_their_mean_size": 0.0}, "RPBE against r²SCAN+rVV10": {"on_each_member's_sign": {"agree": 2, "disagree": 0}, "on_each_pair's_order": {"agree": 0, "disagree": 1}, "mean_difference": 0.94, "mean_absolute_difference_as_percent_of_the_mean_size": 120.5, "mean_absolute_difference_in_changes_between_members_as_percent_of_their_mean_size": 276.5}}}]}